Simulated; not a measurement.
{"formula": "Sc3RhAg2", "space_group": "Cmmm", "property": "plasma frequency and Fermi velocity", "method": {"name": "r²SCAN", "program": "The DFT code and BoltzTraP2 26.3.1", "known_error": "In our tests on 28 metals, its plasma frequencies missed the measured ones by 13% in the median and were mostly too high, most of all in the magnets Fe and FeSn, at 1.7 and 2.6 times the measured."}, "notes": ["BoltzTraP2 interpolated the bands from 2800 irreducible k-points. The sums over the Fermi surface are at 300 K, without spin–orbit coupling. The plasma frequency is Drude's, unscreened. All electrons are taken to have one mean free path λ, which isn't calculated. Correlations that make electrons heavier are left out."], "structure": {"cell": {"a": 4.704, "b": 14.084, "c": 6.798}, "sites": [["Sc", "4k", 0, 0, 0.2385], ["Sc", "8n", 0, 0.3285, 0.2332], ["Rh", "4i", 0, 0.1663, 0], ["Ag", "2b", 0.5, 0, 0], ["Ag", "2c", 0.5, 0, 0.5], ["Ag", "4j", 0, 0.1655, 0.5]], "relaxed_in": "r²SCAN", "starting_structure": "a calculated one from the Alexandria database"}, "values": {"plasma_frequency_eV": 4.71, "rms_fermi_velocity_1e5_m_per_s": 4.9, "resistivity_times_mean_free_path_1e-16_ohm_m2": 11.4, "lowest_plasma_frequency_eV": 4.44, "highest_plasma_frequency_eV": 4.88, "resistivity_times_mean_free_path_along_best_axis_1e-16_ohm_m2": 10.4, "resistivity_times_mean_free_path_along_worst_axis_1e-16_ohm_m2": 12.8}, "ground_state": {"method": "r²SCAN", "program": "dft", "energy_above_hull_meV_per_atom": 16, "magnetic_order": "none"}, "notes_on_the_results": {"notes": ["The plasma frequency is 4.88 eV along c, 4.79 along a and 4.44 along b, with a root mean square of 4.71. On their own k-mesh, these sums have 0.66 states per eV and atom at the Fermi level.", "The resistivity times λ is 10.4 × 10⁻¹⁶ Ω m² along c, 11.2 along a and 12.8 along b, with a harmonic mean of 11.4."]}, "run_times": {"this_property": ["r²SCAN single point with band energies, 11 runs (12 atoms, 192 k-points): from 12 s (bands at 70 k-points) to 38 s (bands at 934 k-points) on 16 vCPUs (AMD EPYC), summing to 4.7 min.", "BoltzTraP2, band interpolation and Boltzmann transport, 5 runs (12 atoms, 8 bands): from 5 s (168 irreducible k-points) to 38 s (2,800 irreducible k-points) on 4 vCPUs (AMD EPYC), summing to 65 s.", "Together these used 79 vCPU-minutes."]}}